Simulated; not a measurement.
{"formula": "C6H14N8O2", "space_group": "C2/c", "property": "orbital make-up of the electronic states", "method": {"name": "r²SCAN+rVV10, with Löwdin's projections of the states", "program": "our DFT code", "known_error": "In our tests on 61 crystals, our DFT code and VASP agreed within 0.05 eV on a centre and 1 point on a share nine times in ten, but another choice of orbitals often changes a share by 10 to 60% of itself, and typically moves a centre by 0.1 eV, or by 0.3 for an early metal's d and 0.7 for a metal's p."}, "notes": ["Our DFT code projects the states on free atoms' orbitals, made orthogonal by Löwdin's method, and our own script averages over energy, so counts and shares are approximate.", "A shell's centre is the mean energy of the middle 80% of its filled states, over all its element's atoms, and its marks are the means around their 10% and 90% points. Its count includes its share of the bonds, so a formally empty shell has one too.", "What a shell has below the lowest energy that is counted, as in the 2s bands of N, O and F, is left out, so its count can be short.", "Energies are from the valence-band top, and states are counted down to −12 eV. A shell may have gaps between its marks, so its centre is a mean and needn't be a level. Weight in a distant band can pull a mark far out, and the centre too.", "The shares of the highest filled and the lowest empty state are means over any states that are degenerate with them. Those within 0.3 eV can differ, since a flatter band nearby can outweigh that state.", "The rest of the states lies in shells that aren't named, such as most elements' outer s, or in no orbital, as between the atoms.", "The remaining notes are on the crystal's structure and ground state.", "In a crystal of molecules, the gap in r²SCAN+rVV10 was typically 35 to 45% narrower than by G₀W₀ in our tests."], "values": {"filled_shells": {"C 2p": {"electrons_per_atom": 2.9, "centre_eV": -3.66, "lower_mark_eV": -8.7, "upper_mark_eV": -0.7}, "H 1s": {"electrons_per_atom": 0.6, "centre_eV": -4.47, "lower_mark_eV": -8.8, "upper_mark_eV": -0.9}, "O 2p": {"electrons_per_atom": 5.1, "centre_eV": -2.61, "lower_mark_eV": -6.3, "upper_mark_eV": -0.4}, "N 2p": {"electrons_per_atom": 3.3, "centre_eV": -3.63, "lower_mark_eV": -9.7, "upper_mark_eV": -0.4}}, "shares_within_0.3_eV_of_the_valence_band_top_percent": {"N 2p": 50, "C 2p": 24, "O 2p": 16, "H 1s": 8, "the rest": 2}, "shares_within_0.3_eV_of_the_conduction_band_bottom_percent": {"N 2p": 88, "C 2p": 6, "H 1s": 2, "the rest": 5}, "shares_of_the_highest_filled_state_percent": {"N 2p": 52, "C 2p": 27, "O 2p": 10, "H 1s": 9, "the rest": 1}, "shares_of_the_lowest_empty_state_percent": {"N 2p": 86, "C 2p": 7, "H 1s": 2, "the rest": 5}}, "structure": {"cell": {"a": 6.575, "b": 11.485, "c": 13.957, "beta": 101.18}, "sites": [["C", "8f", 0.2128, 0.1604, 0.3806], ["C", "8f", 0.2226, 0.0352, 0.3575], ["C", "8f", 0.2526, 0.3152, 0.5101], ["H", "8f", 0.0616, 0.1948, 0.3446], ["H", "8f", 0.1063, 0.355, 0.4742], ["H", "8f", 0.1247, 0.1438, 0.5211], ["H", "8f", 0.1726, 0.2936, 0.6523], ["H", "8f", 0.2109, 0.3089, 0.8859], ["H", "8f", 0.235, 0.4641, 0.7934], ["H", "8f", 0.2546, 0.0807, 0.0453], ["O", "8f", 0.1999, 0.3941, 0.8864], ["N", "8f", 0.2082, 0.0543, 0.9157], ["N", "8f", 0.2249, 0.1509, 0.8627], ["N", "8f", 0.2469, 0.0081, 0.7712], ["N", "8f", 0.2482, 0.1242, 0.7757]], "relaxed_in": "r²SCAN+rVV10", "starting_structure": "a measured one from the Crystallography Open Database"}, "ground_state": {"method": "r²SCAN+rVV10", "program": "our DFT code", "energy_above_hull_meV_per_atom": 208, "magnetic_order": "none"}, "notes_on_the_results": {"notes": ["The remaining notes are on the crystal's structure and ground state.", "Its volume ends 8% smaller than in the measured structure from which it began. The calculation leaves out thermal and zero-point expansion."]}, "run_times": {"this_property": ["Our DFT code, r²SCAN+rVV10 single point with density of states (60 atoms, 75 k-points, 400-point k-mesh for the density of states): 59 s on 16 vCPUs (AMD EPYC)."]}}